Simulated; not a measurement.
{"formula": "Ba2SrO3", "space_group": "Immm", "property": "point defect", "of": {"defect": "Ba on Sr's site"}, "method": {"name": "DD-RSH-CAM supercell at one k-point, with the atoms held where r²SCAN left them after a search in PBEsol, and corrected for its size", "program": "VASP 6.6.1, with our DFT code for the band gap and the permittivities, and pydefect 0.10.1 for the correction", "known_error": "This sort of defect wasn't checked systematically, but donors' levels deeper than 0.1 eV were 0.4 eV from measured ones on average, and anion vacancies' 0.2 eV."}, "notes": ["Charges from +2 to −2 were calculated, in a supercell of 54 atoms whose images lie 11.4 Å apart. There, at one mean-value k-point, away from Γ, VASP relaxed 17 defect structures with PBEsol, and then, with r²SCAN, the best at each charge that the defect held. A relaxation stops, often at its first step in the second functional, once it is predicted to gain under 4 meV more in the first or 8 meV in the second, and that gain is counted. One that runs out of steps may have up to 50 meV left. The size correction (after Kumagai and Oba) uses a static permittivity of 35 to 44 by axis.", "An electron that might trap itself beside it wasn't sought.", "The remaining notes are on the crystal's structure and ground state.", "The gap in r²SCAN is typically 20 to 30% too narrow, by our tests."], "caution": "Some of these results are doubtful; see the notes after them.", "structure": {"cell": {"a": 3.813, "b": 5.417, "c": 11.556}, "sites": [["Ba", "4i", 0, 0, 0.3346], ["Sr", "2a", 0, 0, 0], ["O", "2d", 0.5, 0, 0.5], ["O", "4j", 0.5, 0, 0.154]], "relaxed_in": "r²SCAN", "starting_structure": "a calculated one from the Alexandria database"}, "values": {"stable_charges": null, "transition_levels": null}, "ground_state": {"method": "r²SCAN", "program": "our DFT code", "energy_above_hull_meV_per_atom": 21, "magnetic_order": "none"}, "notes_on_the_results": {"notes": ["VASP then ran DD-RSH-CAM on five of the defect's structures and on the perfect cell, with the atoms held. Those are the states that were stable in r²SCAN or might become so, and the hybrid hasn't tested any other charge. The valence-band top is the perfect cell's highest level, moved by r²SCAN's step from its k-point to the true top, and the gap of 4.9 eV is DD-RSH-CAM's by our DFT code. DD-RSH-CAM's share of exact exchange falls from 100% at short range to 26% at long range, which is the inverse of the crystal's electronic permittivity, and is half way between at 0.4 Å.", "Its levels in DD-RSH-CAM aren't settled, since at a charge of −1 a carrier has a wide orbital, which in so small a cell gains up to 0.5 eV too much by exchange with itself.", "Counting from the valence-band top, the study from r²SCAN's energies, in HSE06's gap of 3.5 eV, has (+1/0) at 0.05 eV. That puts (+1/0) 3.49 eV below HSE06's conduction-band bottom. That study's energy at a charge of +1 isn't plain r²SCAN's, whose self-interaction tends to spread a carrier. The trapped hole's energy is taken from its orbital, as calculated in the same structure without that carrier.", "These further numbers aren't settled. By DD-RSH-CAM's own states, at +2, +1, 0, −1 and −2, (+2/+1) lies 0.79 eV above the valence-band top, (+1/0) lies 1.03 eV above the valence-band top and (0/−1) lies 0.07 eV below the conduction-band bottom. The energy of so spread an electron depends on the cell. At its one k-point, the perfect crystal's lowest empty level lies 0.45 eV above the conduction-band bottom, and the electron gains up to 0.46 eV by exchange with itself.", "Another form of this crystal is 2 meV per atom lower, so this one may be unstable to a distortion that this supercell can't hold."]}, "run_times": {"this_property": ["Our DFT code, r²SCAN DFPT permittivity and Born charges with their ground state (6 atoms, 128 k-points, further k-points of its own for the field's response): 19 s on 4 vCPUs (AMD EPYC).", "Our DFT code, RPA@r²SCAN dielectric matrix at one q-point with its ground state (6 atoms, 9 k-points, 1,071 empty bands, 150 eV screening cutoff): 14 s on 16 vCPUs (AMD EPYC).", "Our DFT code, DD-RSH-CAM single point (6 atoms, 72 k-points): 23 s on 16 vCPUs (AMD EPYC).", "Our DFT code, r²SCAN single point (6 atoms, 72 k-points): 7 s on 4 vCPUs (AMD EPYC).", "Our DFT code, HSE06 single point (6 atoms, 72 k-points): 13 s on 16 vCPUs (AMD EPYC).", "Our DFT code, r²SCAN single point with band energies (6 atoms, 144 k-points, bands at 4 k-points): 7 s on 4 vCPUs (AMD EPYC).", "Our DFT code, r²SCAN DFPT Γ-point phonons, permittivity and Born charges with their ground state (6 atoms, 128 k-points, further k-points of its own for the field's response): 13 s on 16 vCPUs (AMD EPYC).", "pydefect, finite-size charge corrections, 23 runs: 2 s each on 4 vCPUs, summing to 46 s.", "Its runs, timed or not, include those on the perfect crystal, and the semilocal search for the defect's structures."]}}